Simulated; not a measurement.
{"material": "YSn₃ on InGaAs₂(001)", "family": "metallic compounds on III–V and II–VI semiconductors", "design": {"semiconductor": "InGaAs2", "face": "(001)", "contact": "YSn3"}, "name": "YSn₃ on InGaAs₂(001)", "semiconductor": "InGaAs2", "semiconductor_face": "(001)", "contact": "YSn3", "contact_structure": "relaxed from COD 4343790", "contact_space_group": "Pm-3m", "spin": "none, so any magnetic order is left out", "terminating_element": null, "segregated_element": null, "method": "Periodic cells of alternating semiconductor and contact, each with two interfaces and its own orientation of the contact, which takes the strain. The learned potential PET-MAD chose each cell's endings and arrangement. Our DFT code then relaxed all but the semiconductor's middle in r²SCAN (PAW, 480 eV). A barrier joins r²SCAN's Fermi level to the bulk's HSE06 band edges through the electrostatic potential in that middle, with spin–orbit coupling in the valence edge. It and the interface energy are means of the cell's two interfaces. The interface energy is against the bulk semiconductor and the strained contact, whose strain energy is the learned potential's, at the chemical potentials given, which are in the middle of any range that is left free, and against the pure element for any added atoms. That with no reservoir has each cell at the potentials that favour it least, of those that the two crystals allow with the difference between the two mixed elements held as given. A relaxation has settled once its forces are under 0.12 eV/Å and the next step promises under 0.03 eV, or once they are under 0.35 eV/Å and two steps have gained under 0.03 eV.", "check_against_measurements": {"summary": "This method failed its comparison with measurements on such contacts. Against 47 published barriers of cleanly laid contacts on III–V crystals, nearly all pure metals and two on an antimony-covered face, it was 0.30 eV off (root mean square), and 0.19 eV too low on average. The difference between two contacts on one crystal was 0.22 eV off, which is worse than the 0.17 eV of predicting none, though the difference between two semiconductors under one metal did beat that. These compounds, the ordered alloys and interface energies are unchecked. So these values are this method's, and aren't known to be a real contact's.", "properties": {}}, "notes": ["arsenic's chemical potential is against its layers as r²SCAN relaxed them, which lie much further apart than in grey arsenic", "every interface is clean and at 0 K; the search lets the outer 3 to 4 Å of each crystal mix, which for a reactive metal can take up most or all of the contact, as that may be only 11 Å thick", "the search is short and can miss the lowest arrangement, and the barriers have no image lowering or band bending", "the k-mesh is shifted to leave out the zone's centre, so states at a band's very edge aren't sampled; a negative barrier means that the Fermi level lies in the band, and its size is rough", "VASP supplied the band edges' small steps from the k-mesh to the true extrema, and the spin–orbit shift", "the two mixed elements' chemical potentials differ as the energies of formation of InAs and GaAs do, or as nearly as the contact allows", "InGaAs₂ is an ordered crystal, which stands for the alloy with equal parts"], "caution": "Some of these results are doubtful; see the notes after them.", "electron_barrier_eV": -0.37, "hole_barrier_eV": 0.89, "hse06_band_gap_eV": 0.52, "interface_energy_J_per_m2": -0.23, "interface_energy_with_no_reservoir_J_per_m2": 0.53, "values_are": "means over the cells", "cells_without_a_result": 0, "barrier_standard_error_eV": 0.14, "barrier_standard_error_is": "from the 0.14 eV by which such a contact's cells usually scatter", "chemical_potentials_against_the_elements_eV": {"In": -0.36, "Ga": -0.49, "As": -0.36, "Y": -1.0, "Sn": -0.33}, "cells": [{"contact_face": "(100)", "contact_strains_percent": [-1.1, -1.1], "area_angstrom2": 86.3, "formula": "As45Ga20In20Sn35Y18", "electron_barrier_eV": -0.37, "hole_barrier_eV": 0.89, "interface_energy_J_per_m2": -0.23, "k_mesh": [4, 4, 1], "largest_force_eV_per_angstrom": 0.088, "relaxation_settled": true, "thickest_mixed_layer_angstrom": 1.0, "contact_atoms": 53, "contact_atoms_over_3.6_angstrom_from_the_semiconductors": 40, "structure_from_the_learned_potential": {"lattice_angstrom": [[4.154, 8.308, 0.0], [-8.308, 4.154, 0.0], [0.765, -0.488, 42.006]], "species": ["Sn", "Sn", "Sn", "Sn", "Sn", "Sn", "Sn", "Sn", "Y", "Sn", "Sn", "Y", "Y", "Y", "As", "As", "As", "As", "As", "Y", "Y", "In", "In", "In", "In", "In", "As", "As", "As", "As", "As", "Ga", "Ga", "Ga", "Ga", "Ga", "As", "As", "As", "As", "As", "In", "In", "In", "In", "In", "As", "As", "As", "As", "As", "Ga", "Ga", "Ga", "Ga", "Ga", "As", "As", "As", "As", "As", "In", "In", "In", "In", "In", "As", "As", "As", "As", "As", "Ga", "Ga", "Ga", "Ga", "Ga", "As", "As", "As", "As", "As", "In", "In", "In", "In", "In", "As", "As", "As", "As", "As", "Ga", "Ga", "Ga", "Ga", "Ga", "As", "As", "As", "As", "As", "Y", "Y", "Y", "Sn", "Y", "Sn", "Sn", "Sn", "Sn", "Sn", "Sn", "Sn", "Sn", "Y", "Y", "Y", "Y", "Sn", "Sn", "Sn", "Sn", "Sn", "Sn", "Sn", "Sn", "Sn", "Sn", "Sn", "Sn", "Y", "Y", "Y", "Y", "Sn", "Sn", "Sn", "Sn"], "cartesian_positions_angstrom": [[-6.895, 5.71, -17.012], [-2.921, 3.666, -16.744], [0.267, 4.906, -16.717], [1.936, 8.834, -16.641], [-5.055, 9.829, -16.677], [-0.935, 7.838, -16.417], [-1.79, 10.892, -16.73], [-4.007, 7.002, -16.54], [-0.566, 2.531, -14.913], [-4.086, 11.898, -14.873], [-1.907, 5.71, -14.43], [-5.102, 4.762, -14.524], [0.067, 8.79, -13.466], [-4.385, 8.78, -13.555], [-6.5, 6.757, -12.961], [-2.063, 2.273, -12.609], [-2.16, 10.876, -12.919], [2.052, 6.71, -12.576], [-2.105, 7.605, -11.955], [-0.03, 4.753, -12.107], [-0.0, 0.368, -11.856], [-1.955, 9.883, -10.408], [-6.177, 7.077, -10.237], [-2.151, 2.938, -10.08], [-2.174, 5.814, -10.01], [2.134, 5.809, -10.032], [0.02, 2.01, -8.859], [-0.034, 10.413, -8.682], [-0.004, 6.256, -8.591], [-3.995, 10.402, -8.725], [-4.268, 6.272, -8.61], [-4.269, 4.161, -7.267], [-4.108, 8.344, -7.26], [0.028, 0.007, -7.333], [0.011, 4.138, -7.289], [0.059, 8.356, -7.273], [-6.28, 4.158, -5.896], [2.093, 4.151, -5.932], [2.129, 8.313, -5.945], [-2.112, 4.139, -5.966], [-2.034, 8.317, -5.922], [-2.077, 10.385, -4.323], [-6.231, 6.231, -4.323], [2.077, 6.231, -4.323], [-2.077, 2.077, -4.323], [-2.077, 6.231, -4.323], [-4.154, 2.077, -2.726], [-4.154, 6.231, -2.726], [-4.154, 10.385, -2.726], [0.0, 2.077, -2.726], [0.0, 6.231, -2.726], [-4.154, 4.154, -1.363], [-4.154, 8.308, -1.363], [0.0, 0.0, -1.363], [0.0, 4.154, -1.363], [0.0, 8.308, -1.363], [-6.231, 4.154, 0.0], [2.077, 4.154, 0.0], [2.077, 8.308, 0.0], [-2.077, 4.154, 0.0], [-2.077, 8.308, 0.0], [-2.077, 10.385, 1.597], [-6.231, 6.231, 1.597], [2.077, 6.231, 1.597], [-2.077, 2.077, 1.597], [-2.077, 6.231, 1.597], [-4.154, 2.077, 3.195], [-4.154, 6.231, 3.195], [-4.154, 10.385, 3.195], [0.0, 2.077, 3.195], [0.0, 6.231, 3.195], [-4.154, 4.154, 4.557], [-4.154, 8.308, 4.557], [0.0, 0.0, 4.557], [0.0, 4.154, 4.557], [0.0, 8.308, 4.557], [-6.231, 4.155, 5.941], [2.081, 4.159, 5.936], [2.076, 8.304, 5.938], [-2.076, 4.133, 5.944], [-2.079, 8.306, 5.934], [-2.068, 6.223, 7.503], [-2.089, 10.381, 7.515], [-6.247, 6.241, 7.517], [2.082, 6.232, 7.522], [-2.07, 2.058, 7.541], [-4.146, 6.282, 9.12], [-0.001, 6.194, 9.122], [-0.022, 10.337, 9.134], [0.01, 2.023, 9.15], [-4.154, 10.398, 9.153], [-4.281, 4.167, 10.372], [-0.019, 4.12, 10.453], [-0.013, 8.214, 10.502], [-4.205, 8.374, 10.512], [-8.237, 4.113, 10.566], [-2.176, 4.044, 11.903], [2.103, 8.421, 11.968], [1.974, 4.079, 11.985], [-2.081, 8.378, 12.032], [-6.144, 4.099, 12.085], [-4.418, 6.33, 12.849], [0.039, 10.292, 12.905], [-0.053, 2.04, 13.158], [-1.138, 6.142, 13.279], [1.97, 6.276, 13.81], [-4.025, 9.124, 15.488], [-6.133, 5.442, 15.547], [-2.194, 2.953, 15.584], [-1.288, 10.624, 15.709], [3.382, 8.434, 15.697], [-2.98, 6.271, 15.687], [0.01, 7.892, 15.675], [0.756, 4.085, 15.728], [2.03, 6.374, 17.943], [-2.13, 8.398, 18.139], [-0.012, 2.126, 18.275], [-4.193, 4.314, 18.161], [1.007, 9.524, 18.052], [-3.152, 11.507, 18.122], [-1.031, 5.276, 18.078], [-5.266, 7.416, 17.952], [3.039, 8.348, 20.466], [-1.063, 10.47, 20.524], [1.04, 4.3, 20.466], [-3.141, 6.389, 20.479], [-0.004, 7.342, 20.459], [-4.193, 9.46, 20.468], [-2.054, 3.253, 20.489], [-6.226, 5.266, 20.536], [2.094, 6.356, 22.908], [-2.035, 8.316, 22.995], [-0.037, 2.082, 22.83], [-3.994, 4.299, 22.811], [0.999, 9.443, 22.82], [-3.058, 11.457, 22.887], [-0.946, 5.252, 22.865], [-5.213, 7.361, 22.817]]}, "structure_relaxed_in_r2scan": {"lattice_angstrom": [[4.154, 8.308, 0.0], [-8.308, 4.154, 0.0], [0.807, -0.492, 42.018]], "species": ["Sn", "Sn", "Sn", "Sn", "Sn", "Sn", "Sn", "Sn", "Y", "Sn", "Sn", "Y", "Y", "Y", "As", "As", "As", "As", "As", "Y", "Y", "In", "In", "In", "In", "In", "As", "As", "As", "As", "As", "Ga", "Ga", "Ga", "Ga", "Ga", "As", "As", "As", "As", "As", "In", "In", "In", "In", "In", "As", "As", "As", "As", "As", "Ga", "Ga", "Ga", "Ga", "Ga", "As", "As", "As", "As", "As", "In", "In", "In", "In", "In", "As", "As", "As", "As", "As", "Ga", "Ga", "Ga", "Ga", "Ga", "As", "As", "As", "As", "As", "In", "In", "In", "In", "In", "As", "As", "As", "As", "As", "Ga", "Ga", "Ga", "Ga", "Ga", "As", "As", "As", "As", "As", "Y", "Y", "Y", "Sn", "Y", "Sn", "Sn", "Sn", "Sn", "Sn", "Sn", "Sn", "Sn", "Y", "Y", "Y", "Y", "Sn", "Sn", "Sn", "Sn", "Sn", "Sn", "Sn", "Sn", "Sn", "Sn", "Sn", "Sn", "Y", "Y", "Y", "Y", "Sn", "Sn", "Sn", "Sn"], "cartesian_positions_angstrom": [[-6.933, 5.75, -17.024], [-2.925, 3.665, -16.773], [0.323, 4.846, -16.704], [1.948, 8.834, -16.711], [-5.056, 9.852, -16.71], [-0.91, 7.768, -16.482], [-1.764, 10.806, -16.708], [-4.002, 7.0, -16.534], [-0.619, 2.52, -14.904], [-4.074, 11.952, -14.981], [-1.913, 5.731, -14.495], [-5.096, 4.736, -14.552], [0.032, 8.821, -13.484], [-4.39, 8.78, -13.537], [-6.49, 6.709, -12.94], [-2.067, 2.262, -12.575], [-2.121, 10.87, -12.9], [2.023, 6.676, -12.578], [-2.129, 7.606, -11.918], [-0.051, 4.694, -12.182], [-0.003, 0.297, -11.964], [-1.953, 9.872, -10.418], [-6.192, 7.077, -10.237], [-2.142, 2.93, -10.055], [-2.156, 5.804, -9.996], [2.113, 5.801, -10.048], [0.025, 2.041, -8.793], [-0.038, 10.411, -8.666], [0.006, 6.271, -8.557], [-4.004, 10.387, -8.724], [-4.276, 6.25, -8.608], [-4.277, 4.152, -7.264], [-4.104, 8.333, -7.275], [0.019, 0.001, -7.35], [0.01, 4.139, -7.276], [0.062, 8.359, -7.258], [-6.294, 4.156, -5.892], [2.098, 4.154, -5.922], [2.13, 8.312, -5.929], [-2.121, 4.144, -5.951], [-2.036, 8.318, -5.915], [-2.077, 10.385, -4.323], [-6.231, 6.231, -4.323], [2.077, 6.231, -4.323], [-2.077, 2.077, -4.323], [-2.077, 6.231, -4.323], [-4.154, 2.077, -2.726], [-4.154, 6.231, -2.726], [-4.154, 10.385, -2.726], [0.0, 2.077, -2.726], [0.0, 6.231, -2.726], [-4.154, 4.154, -1.363], [-4.154, 8.308, -1.363], [0.0, 0.0, -1.363], [0.0, 4.154, -1.363], [0.0, 8.308, -1.363], [-6.231, 4.154, 0.0], [2.077, 4.154, 0.0], [2.077, 8.308, 0.0], [-2.077, 4.154, 0.0], [-2.077, 8.308, 0.0], [-2.077, 10.385, 1.597], [-6.231, 6.231, 1.597], [2.077, 6.231, 1.597], [-2.077, 2.077, 1.597], [-2.077, 6.231, 1.597], [-4.154, 2.077, 3.195], [-4.154, 6.231, 3.195], [-4.154, 10.385, 3.195], [0.0, 2.077, 3.195], [0.0, 6.231, 3.195], [-4.154, 4.154, 4.557], [-4.154, 8.308, 4.557], [0.0, 0.0, 4.557], [0.0, 4.154, 4.557], [0.0, 8.308, 4.557], [-6.232, 4.155, 5.925], [2.081, 4.161, 5.92], [2.076, 8.297, 5.924], [-2.072, 4.139, 5.928], [-2.078, 8.309, 5.916], [-2.055, 6.23, 7.503], [-2.084, 10.381, 7.518], [-6.223, 6.241, 7.513], [2.092, 6.227, 7.534], [-2.07, 2.055, 7.529], [-4.129, 6.28, 9.098], [0.008, 6.184, 9.123], [-0.01, 10.352, 9.104], [0.02, 2.017, 9.114], [-4.146, 10.406, 9.16], [-4.252, 4.172, 10.38], [-0.036, 4.096, 10.454], [-0.009, 8.229, 10.486], [-4.179, 8.358, 10.508], [-8.226, 4.135, 10.57], [-2.174, 4.024, 11.895], [2.118, 8.458, 11.938], [1.981, 4.074, 11.945], [-2.07, 8.404, 11.992], [-6.128, 4.102, 12.043], [-4.475, 6.308, 12.928], [0.034, 10.279, 12.958], [-0.083, 2.098, 13.315], [-1.165, 6.171, 13.29], [1.956, 6.301, 13.767], [-4.117, 9.139, 15.556], [-6.146, 5.468, 15.622], [-2.248, 2.969, 15.662], [-1.307, 10.607, 15.73], [3.342, 8.399, 15.71], [-2.963, 6.312, 15.706], [0.008, 7.858, 15.725], [0.798, 4.156, 15.77], [2.02, 6.37, 17.948], [-2.158, 8.408, 18.091], [-0.012, 2.104, 18.186], [-4.178, 4.322, 18.102], [0.996, 9.529, 18.104], [-3.155, 11.5, 18.074], [-1.035, 5.277, 18.011], [-5.281, 7.406, 18.046], [3.103, 8.347, 20.509], [-1.098, 10.492, 20.519], [1.011, 4.3, 20.433], [-3.137, 6.36, 20.476], [-0.006, 7.375, 20.42], [-4.196, 9.466, 20.488], [-2.08, 3.243, 20.444], [-6.238, 5.283, 20.529], [1.998, 6.333, 22.92], [-2.042, 8.315, 22.98], [-0.063, 2.18, 22.861], [-4.013, 4.286, 22.869], [0.998, 9.45, 22.773], [-3.105, 11.476, 22.949], [-0.994, 5.282, 22.878], [-5.216, 7.345, 22.788]]}}], "notes_on_the_results": {"notes": ["in cell 1 the two interfaces together are rich in the semiconductor's anions, as the search could choose among a face's endings and add atoms; a real contact with fewer to draw on could have another barrier", "at electron barriers under 0.17 eV the Fermi level is inside r²SCAN's own conduction band, whose electrons may hold the barrier up", "a negative interface energy may mean that the two crystals gain by reacting, or may come from where a free chemical potential was put in its range. The barrier is that of the arrangements found, and another search could give a different one", "the search could add or remove atoms at the chemical potentials given, as if from a reservoir, and the interface energy includes what that gained; had the two crystals been their only source, with pure elements left over or the alloy's proportions shifted, the same cells would give 0.53 J/m², or less if those elements reacted in turn", "along (001) this ordered alloy is a stack of pure planes, and the search tried only three of each face's four endings, so which parent compound's layer meets the contact, and a surplus of up to a plane, may come from that limit or from only a slight preference", "the calculated gap is 0.2 to 0.4 eV narrower than the measured one"]}, "run_times": ["structure search with the learned potential PET-MAD (138 atoms): 556 s on 16 vCPUs (AMD EPYC).", "r²SCAN relaxation in our DFT code (138 atoms): 538 s on 16 vCPUs (AMD EPYC).", "r²SCAN single point in our DFT code (138 atoms): 521 s on 60 vCPUs (AMD EPYC)."]}